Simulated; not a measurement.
{"formula": "Cs3Ba2NpS6", "space_group": "C2/m", "property": "magnetic ordering temperature, exchange couplings and magnons", "method": {"name": "r²SCAN+rVV10 fit to collinear orders' energies, with a classical Monte Carlo", "program": "The DFT code and UppASD 6.0.2", "known_error": "Our tests had too few crystals with such spins to give its error."}, "notes": ["These values belong to the calculated collinear order, which may well not be the real one, and another order would have others.", "The couplings are from the energies of collinear orders, with the relaxed crystal held. 10 runs were made, in cells of up to 24 atoms. The k-meshes have 24 to 32 points.", "The Curie–Weiss temperature is much rougher than an ordering temperature, and can have the wrong sign where couplings compete.", "With the same couplings, quantum spins S would have mean-field and Curie–Weiss temperatures (S + 1)/S times as large as these classical ones.", "The remaining notes are on the crystal's structure and ground state.", "A partly filled 5f shell has several states in r²SCAN, and a calculation can end in one that is up to 0.1 eV per atom above the lowest, with another gap and another ranking of the magnetic orders.", "The ground state's moments on neptunium are the spins alone, without the orbital moments that spin–orbit coupling brings. The real moments on neptunium, and their order, may be quite different, or they may vanish.", "r²SCAN puts the filled 5f levels of neptunium too high and the empty ones too low, so the real gap may be much wider than r²SCAN's.", "r²SCAN+rVV10 can choose the wrong magnetic order, or give one to a crystal that really has none."], "caution": "Some of these results are doubtful; see the notes after them.", "values": {"neel_temperature_K": null}, "structure": {"cell": {"a": 7.662, "b": 13.204, "c": 8.337, "beta": 107.69}, "sites": [["Cs", "2a", 0, 0, 0], ["Cs", "4g", 0, 0.3243, 0], ["Ba", "4h", 0, 0.1656, 0.5], ["Np", "2d", 0, 0.5, 0.5], ["S", "4i", 0.2821, 0, 0.6955], ["S", "8j", 0.206, 0.3574, 0.6904]], "relaxed_in": "r²SCAN+rVV10", "starting_structure": "a calculated one from the Alexandria database"}, "ground_state": {"method": "r²SCAN+rVV10", "program": "dft", "energy_above_hull_meV_per_atom": 4, "magnetic_order": "antiferromagnetic", "kind_of_order_is_decided_in_this_method": false}, "notes_on_the_results": {"notes": ["The fit is too poor for any of the figures below to be given as a value. Such a misfit comes from couplings of more than two spins, from orbitals that are filled differently in different orders, or from longer couplings than could be fitted.", "They are fitted to E = −Σ J e·e over pairs of unit vectors, so a positive J favours parallel spins. There are 3 couplings, out to 8.3 Å, which take in those of longer bonds. Of the couplings, 1 is too small to tell from none, and taken as none. The fit misses the energies by 0.06 meV per spin, where those energies span 0.54 meV per spin. The spins are Np 2.0 μB, by the orders' net moments. Spin–orbit coupling is left out, and the functional describes the f moments of Np badly, so what follows may be far from the truth.", "The chief couplings in meV, each with the first atom's number of such neighbours and how their spins lie: Np–Np −0.11 (4 at 7.63 Å, opposed), −0.12 (2 at 7.66 Å, parallel).", "All of one atom's couplings add up to: Np +0.19 meV. In such a sum each counts as positive where it favours this order. In the model, parallel spins lie 0.44 meV per spin above this order, with the structure held.", "Cooled in UppASD, the model ends in a spiral or canted state, 0.08 meV per spin below this order. That gain is 45.2% of the cooled state's energy. In that state the Np–Np pairs at 7.63 Å that are opposed in this order have a mean cosine of −0.45, and the Np–Np pairs at 7.66 Å that are parallel in this order have a mean cosine of −0.60. The gain is under twice what the fit misses its own energies by, so it doesn't show which state is really lower.", "In a classical Monte Carlo (UppASD) the cooled state orders at 0.41 K, against 1.3 K in mean field. That state isn't the collinear order that was calculated. In one direction its order has next to no stiffness, since its layers or chains are hardly coupled or since couplings cancel, and a lone layer or chain of such spins never quite orders. So the Monte Carlo's figure is only an estimate: the temperature at which the order spreads across the finite sample that was simulated, or across one of its layers. Whether and where the real crystal orders would depend on its anisotropy and on quantum fluctuations, which are left out. The Curie–Weiss temperature is −2.6 K for these classical spins.", "The remaining notes are on the crystal's structure and ground state.", "The magnetic order is undecided, since the lowest states are too close to rank with confidence. The spins lie 7.6 Å or more apart and hardly couple, so they would be paramagnetic at all but the lowest temperatures.", "The gap depends on the order: in r²SCAN+rVV10 and on the same k-points, another state, with a net moment of 2.0 μB per formula unit, has a gap that is 0.13 eV narrower."]}, "run_times": {"this_property": ["r²SCAN+rVV10 single point, 10 runs (24 atoms, spin-polarised): from 60 s to 2.5 min (both of those: 30 k-points) on 16 vCPUs, summing to 15 min.", "UppASD, classical Heisenberg Monte Carlo temperature scan with the model's ground state (2 spins and 6 couplings per cell, supercells of some thousands of spins): 59 s on 16 vCPUs (AMD EPYC).", "Together these used 4.3 vCPU-hours."]}}